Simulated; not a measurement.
{"formula": "RhIrP6", "space_group": "C2/m", "property": "optical response and colour of a metal", "method": {"name": "r²SCAN", "program": "dft", "known_error": "In our tests on 21 metals, its reflectance near 633 nm missed the measured one by 4 percentage points in the median, but by 19 to 28 in copper, TiN and AuAl₂, and in an earlier test by 38 in VN."}, "notes": ["The spectrum is that of independent particles, without local fields or spin–orbit coupling. The free electrons' damping isn't calculated, but taken as 0.1 eV. The transitions between bands are smeared by 0.1 eV, and their lifetimes, which would smooth peaks and dips, are left out.", "A reflectance is a flat surface's at normal incidence, and the colour is that of its mirror reflection in daylight. They and ε are means over polarisations. The film is free-standing and has that mean ε, and the sunlight is AM1.5G. The sphere is far smaller than the wavelength, and a value for a range is a mean over photon energy."], "caution": "Some of these results are doubtful; see the notes after them.", "values": {"unscreened_plasma_energy_of_free_electrons_eV": null, "polarisation_of_plasmon_and_onset": "none, as they are those of the mean ε", "lowest_plasmon_eV": null, "interband_onset_eV": 1.6, "reflectance_percent": {"450 nm": 45, "550 nm": 41, "633 nm": 39, "650 nm": 38}, "permittivity_at_633_nm": {"ε1": 18, "ε2": 1.6}, "interband_ε2": {"0.5 eV": 0.3, "0.75 eV": 0.22, "1 eV": 0.32, "1.25 eV": 0.54, "1.5 eV": 0.85, "2 eV": 1.7, "3 eV": 14, "5 eV": 17}, "colour_CIELAB": {"L*": 70, "a*": -1, "b*": -4, "C*": 4}, "sunlight_absorbed_by_an_opaque_piece_percent": 61, "daylight_through_a_10_nm_film_percent": 40, "width_of_hyperbolic_range_eV": 0.0, "absorption_of_a_small_sphere_in_water_um2_per_um3": {"400 to 700 nm": 2.6, "700 to 1350 nm": 0.27}, "mean_interband_ε2_from_800_to_2500_nm": 0.43}, "structure": {"cell": {"a": 11.368, "b": 8.035, "c": 8.036, "beta": 135.02}, "sites": [["Rh", "4e", 0.25, 0.25, 0], ["Ir", "4f", 0.25, 0.25, 0.5], ["P", "4i", 0.1398, 0, 0.9948], ["P", "4i", 0.139, 0, 0.2846], ["P", "8j", 0.0002, 0.3546, 0.6396], ["P", "8j", 0.1453, 0.3606, 0.1449]], "relaxed_in": "r²SCAN", "starting_structure": "a guess, made by putting other elements into another crystal's structure, and relaxing or resizing it with learned potentials"}, "ground_state": {"method": "r²SCAN", "program": "dft", "energy_above_hull_meV_per_atom": 0, "magnetic_order": "none"}, "notes_on_the_results": {"notes": ["In this method it is a semimetal, whose few free carriers depend on how the Fermi level is smeared. Their plasma energy comes out about 0.5 eV, which is too rough to count as a value, and the plasmon gets none either.", "Up to 8 eV, the mean ε₂ of the transitions between bands has a local peak of 22 at 4.0 eV. It first reaches 1 at 1.60 eV.", "The absorption of a small sphere of it in water has no strong, clear peak between 0.5 and 5 eV, but rises to 30 μm² per μm³ by 5 eV. The sphere's plasmon needs ε₁ near −3.5 and a small ε₂.", "From 5.17 eV to 5.39 eV, ε₁ is negative for one polarisation and positive for another. But to count as hyperbolic it has to be larger in size than ε₂ in both, and no such range is 0.05 eV wide. Within that stretch it comes nearest at 5.28 eV, where ε is −0.81 + 15i at 5° from a and 0.86 + 17i nearly perpendicular to the ab plane.", "The remaining notes are on the crystal's structure and ground state.", "The ground state's bands, in r²SCAN, touch or overlap only slightly, and that functional can close a real gap."]}, "run_times": {"this_property": ["r²SCAN single point with independent-particle optics (16 atoms, 256 k-points, 98 empty bands, k·p interpolation between the k-points): 27 min on 16 vCPUs (AMD EPYC)."]}}